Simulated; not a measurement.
{"series": "HfO2 with n Sn on cation sites and 1 uncompensated anion vacancy, in a cell of 32 formula units, stress-free", "what_changes": "the number n", "about": "These values are gathered from the members' own records, and the series may have further members that aren't given here. A pair of members is compared in the methods that have both. The methods disagree on it if two put it in opposite orders, each by more than any stated margin, and it's otherwise too close to tell if one is within that margin. Signs are counted likewise. A percentage is null where the mean size is within the margin. Agreement between methods doesn't show that they're right.", "quantities": [{"quantity": "the monoclinic (P2₁/c) phase's energy over the polar phase's, in meV per formula unit", "methods_and_checks": ["DFT, from structures that the learned potential PET-MAD proposed. Each semilocal functional has its own relaxations, and any other method is a single point on those of r²SCAN+rVV10. The nearest checks against measurements follow, for r²SCAN+rVV10. The tetragonal phase's energy over the monoclinic's at 0 K, against the heats of that change in hot HfO2 and ZrO2: 28% too high on 2 values (mark 30%); the change is 98% off. This missed our marks. Whether the dopants with which one lab found a high remanent polarisation (Y, La, Sr, Ba, Nd, Sm and Er) favour polar over monoclinic HfO2, at 6.25%, more than those with a low one (Al, Ga, In, Mg, Co and Ni): 42 of 42 pairs go the right way. This met our marks. The order within either group wasn't tested. Which way HfO2's phases move with more Y, Sr, Ba, Mg or Ce, against experiment: 5 of 6 go the right way. This met our marks. The wrong one is Mg's."], "members": [{"member": "n = 0 (Hf32O63)", "r²SCAN+rVV10": -38.6, "r²SCAN": -56.0, "PBEsol": -55.1, "LDA": -43.8, "HSE06": -63.6}, {"member": "n = 1 (Hf31SnO63)", "r²SCAN+rVV10": -32.1, "r²SCAN": -47.7, "PBEsol": -47.5, "LDA": -37.3, "HSE06": -54.1}, {"member": "n = 2 (Hf30Sn2O63)", "r²SCAN+rVV10": -32.2, "r²SCAN": -48.2, "PBEsol": -47.2, "LDA": -36.8, "HSE06": -55.4}], "agreement": {"margin": 2.0, "all methods": {"on_each_member's_sign": {"agree": 3, "disagree": 0}, "on_each_pair's_order": {"agree": 2, "disagree": 0, "too_close_to_tell": 1}}, "r²SCAN against r²SCAN+rVV10": {"on_each_member's_sign": {"agree": 3, "disagree": 0}, "on_each_pair's_order": {"agree": 2, "disagree": 0, "too_close_to_tell": 1}, "mean_difference": -16.3, "mean_absolute_difference_as_percent_of_the_mean_size": 47.6, "mean_absolute_difference_in_changes_between_members_as_percent_of_their_mean_size": 27.7}, "PBEsol against r²SCAN+rVV10": {"on_each_member's_sign": {"agree": 3, "disagree": 0}, "on_each_pair's_order": {"agree": 2, "disagree": 0, "too_close_to_tell": 1}, "mean_difference": -15.6, "mean_absolute_difference_as_percent_of_the_mean_size": 45.6, "mean_absolute_difference_in_changes_between_members_as_percent_of_their_mean_size": 23.1}, "LDA against r²SCAN+rVV10": {"on_each_member's_sign": {"agree": 3, "disagree": 0}, "on_each_pair's_order": {"agree": 2, "disagree": 0, "too_close_to_tell": 1}, "mean_difference": -5.0, "mean_absolute_difference_as_percent_of_the_mean_size": 14.6, "mean_absolute_difference_in_changes_between_members_as_percent_of_their_mean_size": 9.2}, "HSE06 against r²SCAN+rVV10": {"on_each_member's_sign": {"agree": 3, "disagree": 0}, "on_each_pair's_order": {"agree": 2, "disagree": 0, "too_close_to_tell": 1}, "mean_difference": -23.4, "mean_absolute_difference_as_percent_of_the_mean_size": 68.2, "mean_absolute_difference_in_changes_between_members_as_percent_of_their_mean_size": 46.2}}}, {"quantity": "the tetragonal (P4₂/nmc) phase's energy over the polar phase's, in meV per formula unit", "methods_and_checks": ["DFT, from structures that the learned potential PET-MAD proposed. Each semilocal functional has its own relaxations, and any other method is a single point on those of r²SCAN+rVV10. The nearest checks against measurements follow, for r²SCAN+rVV10. The tetragonal phase's energy over the monoclinic's at 0 K, against the heats of that change in hot HfO2 and ZrO2: 28% too high on 2 values (mark 30%); the change is 98% off. This missed our marks. Whether the dopants with which one lab found a high remanent polarisation (Y, La, Sr, Ba, Nd, Sm and Er) favour polar over monoclinic HfO2, at 6.25%, more than those with a low one (Al, Ga, In, Mg, Co and Ni): 42 of 42 pairs go the right way. This met our marks. The order within either group wasn't tested. Which way HfO2's phases move with more Y, Sr, Ba, Mg or Ce, against experiment: 5 of 6 go the right way. This met our marks. The wrong one is Mg's."], "members": [{"member": "n = 0 (Hf32O63)", "r²SCAN+rVV10": 77.7, "r²SCAN": 79.1, "PBEsol": 72.9, "LDA": 65.8, "HSE06": 73.5}, {"member": "n = 1 (Hf31SnO63)", "note": "Its own record lists a doubt. In r²SCAN, the tetragonal phase relaxed to a structure nearer to the polar phase.", "r²SCAN+rVV10": 63.3, "PBEsol": 58.9, "LDA": 53.2, "HSE06": 58.8}, {"member": "n = 2 (Hf30Sn2O63)", "note": "Its own record lists a doubt. The cell that is listed as tetragonal is so only on average. It has distorted with the cell's own period, and only 50% of the Hf and Zr that could have eight bonds keep them. An undistorted tetragonal phase would lie higher.", "r²SCAN+rVV10": 50.8, "r²SCAN": 49.5, "PBEsol": 46.4, "LDA": 43.8, "HSE06": 43.4}], "agreement": {"margin": 2.0, "all methods": {"on_each_member's_sign": {"agree": 3, "disagree": 0}, "on_each_pair's_order": {"agree": 3, "disagree": 0}}, "PBEsol against r²SCAN+rVV10": {"on_each_member's_sign": {"agree": 3, "disagree": 0}, "on_each_pair's_order": {"agree": 3, "disagree": 0}, "mean_difference": -4.53, "mean_absolute_difference_as_percent_of_the_mean_size": 7.1, "mean_absolute_difference_in_changes_between_members_as_percent_of_their_mean_size": 1.5}, "LDA against r²SCAN+rVV10": {"on_each_member's_sign": {"agree": 3, "disagree": 0}, "on_each_pair's_order": {"agree": 3, "disagree": 0}, "mean_difference": -9.67, "mean_absolute_difference_as_percent_of_the_mean_size": 15.1, "mean_absolute_difference_in_changes_between_members_as_percent_of_their_mean_size": 18.2}, "HSE06 against r²SCAN+rVV10": {"on_each_member's_sign": {"agree": 3, "disagree": 0}, "on_each_pair's_order": {"agree": 3, "disagree": 0}, "mean_difference": -5.37, "mean_absolute_difference_as_percent_of_the_mean_size": 8.4, "mean_absolute_difference_in_changes_between_members_as_percent_of_their_mean_size": 11.9}, "r²SCAN against r²SCAN+rVV10": {"on_each_member's_sign": {"agree": 2, "disagree": 0}, "on_each_pair's_order": {"agree": 1, "disagree": 0}, "mean_difference": 0.05, "mean_absolute_difference_as_percent_of_the_mean_size": 2.1, "mean_absolute_difference_in_changes_between_members_as_percent_of_their_mean_size": 10.0}}}, {"quantity": "the polar phase's gap, in eV", "methods_and_checks": ["DFT, from structures that the learned potential PET-MAD proposed. Each semilocal functional has its own relaxations, and any other method is a single point on those of r²SCAN+rVV10. The gap counts a defect's level. The nearest checks against measurements follow. The HSE06 gap, against a film of Hf0.5Zr0.5O2: 6% too high on 1 value (mark 10%). This met our marks."], "members": [{"member": "n = 0 (Hf32O63)", "r²SCAN+rVV10": 2.1, "r²SCAN": 2.08, "PBEsol": 1.73, "LDA": 1.67, "HSE06": 2.76}, {"member": "n = 1 (Hf31SnO63)", "r²SCAN+rVV10": 3.19, "r²SCAN": 3.2, "PBEsol": 2.76, "LDA": 2.74, "HSE06": 3.87}, {"member": "n = 2 (Hf30Sn2O63)", "r²SCAN+rVV10": 3.05, "r²SCAN": 3.06, "PBEsol": 2.57, "LDA": 2.56, "HSE06": 3.74}], "agreement": {"margin": 0.03, "all methods": {"on_each_member's_sign": {"agree": 3, "disagree": 0}, "on_each_pair's_order": {"agree": 3, "disagree": 0}}, "r²SCAN against r²SCAN+rVV10": {"on_each_member's_sign": {"agree": 3, "disagree": 0}, "on_each_pair's_order": {"agree": 3, "disagree": 0}, "mean_difference": 0.0, "mean_absolute_difference_as_percent_of_the_mean_size": 0.5, "mean_absolute_difference_in_changes_between_members_as_percent_of_their_mean_size": 2.8}, "PBEsol against r²SCAN+rVV10": {"on_each_member's_sign": {"agree": 3, "disagree": 0}, "on_each_pair's_order": {"agree": 3, "disagree": 0}, "mean_difference": -0.427, "mean_absolute_difference_as_percent_of_the_mean_size": 15.3, "mean_absolute_difference_in_changes_between_members_as_percent_of_their_mean_size": 10.1}, "LDA against r²SCAN+rVV10": {"on_each_member's_sign": {"agree": 3, "disagree": 0}, "on_each_pair's_order": {"agree": 3, "disagree": 0}, "mean_difference": -0.457, "mean_absolute_difference_as_percent_of_the_mean_size": 16.4, "mean_absolute_difference_in_changes_between_members_as_percent_of_their_mean_size": 5.5}, "HSE06 against r²SCAN+rVV10": {"on_each_member's_sign": {"agree": 3, "disagree": 0}, "on_each_pair's_order": {"agree": 3, "disagree": 0}, "mean_difference": 0.677, "mean_absolute_difference_as_percent_of_the_mean_size": 24.3, "mean_absolute_difference_in_changes_between_members_as_percent_of_their_mean_size": 2.8}}}, {"quantity": "the barrier to uniform reversal by the tetragonal structure, in meV per formula unit", "methods_and_checks": ["DFT, from structures that the learned potential PET-MAD proposed. Each semilocal functional has its own relaxations, and any other method is a single point on those of r²SCAN+rVV10. A barrier is its top over the starting state, so it leaves out the larger climb from any lower structure on the way. Barriers have no measured values. The nearest checks against measurements follow, for r²SCAN+rVV10. The steepest slope of a uniform reversal's energy against its polarisation, on the route where it's least, against the coercive fields along c of (111) HfO2 films with Ce, Y or Zr: 7.7 times as large on 5 values (mark 50%). This missed our marks. Films switch by nuclei and moving walls."], "members": [{"member": "n = 0 (Hf32O63)", "r²SCAN+rVV10": 83.1, "r²SCAN": 81.9, "PBEsol": 78.2, "LDA": 77.4, "HSE06": 77.2}, {"member": "n = 1 (Hf31SnO63)", "r²SCAN+rVV10": 76.1, "r²SCAN": 74.0, "PBEsol": 71.3, "LDA": 70.5, "HSE06": 69.3}, {"member": "n = 2 (Hf30Sn2O63)", "r²SCAN+rVV10": 73.6, "r²SCAN": 70.3, "PBEsol": 68.0, "LDA": 69.6, "HSE06": 65.0}], "agreement": {"margin": 2.0, "all methods": {"on_each_member's_sign": {"agree": 3, "disagree": 0}, "on_each_pair's_order": {"agree": 2, "disagree": 0, "too_close_to_tell": 1}}, "r²SCAN against r²SCAN+rVV10": {"on_each_member's_sign": {"agree": 3, "disagree": 0}, "on_each_pair's_order": {"agree": 3, "disagree": 0}, "mean_difference": -2.2, "mean_absolute_difference_as_percent_of_the_mean_size": 2.8, "mean_absolute_difference_in_changes_between_members_as_percent_of_their_mean_size": 22.1}, "PBEsol against r²SCAN+rVV10": {"on_each_member's_sign": {"agree": 3, "disagree": 0}, "on_each_pair's_order": {"agree": 3, "disagree": 0}, "mean_difference": -5.1, "mean_absolute_difference_as_percent_of_the_mean_size": 6.6, "mean_absolute_difference_in_changes_between_members_as_percent_of_their_mean_size": 8.4}, "LDA against r²SCAN+rVV10": {"on_each_member's_sign": {"agree": 3, "disagree": 0}, "on_each_pair's_order": {"agree": 2, "disagree": 0, "too_close_to_tell": 1}, "mean_difference": -5.1, "mean_absolute_difference_as_percent_of_the_mean_size": 6.6, "mean_absolute_difference_in_changes_between_members_as_percent_of_their_mean_size": 17.9}, "HSE06 against r²SCAN+rVV10": {"on_each_member's_sign": {"agree": 3, "disagree": 0}, "on_each_pair's_order": {"agree": 3, "disagree": 0}, "mean_difference": -7.1, "mean_absolute_difference_as_percent_of_the_mean_size": 9.1, "mean_absolute_difference_in_changes_between_members_as_percent_of_their_mean_size": 28.4}}}, {"quantity": "the barrier to uniform reversal across the cation planes, in meV per formula unit", "methods_and_checks": ["DFT, from structures that the learned potential PET-MAD proposed. Each semilocal functional has its own relaxations, and any other method is a single point on those of r²SCAN+rVV10. A barrier is its top over the starting state, so it leaves out the larger climb from any lower structure on the way. Barriers have no measured values. The nearest checks against measurements follow, for r²SCAN+rVV10. The steepest slope of a uniform reversal's energy against its polarisation, on the route where it's least, against the coercive fields along c of (111) HfO2 films with Ce, Y or Zr: 7.7 times as large on 5 values (mark 50%). This missed our marks. Films switch by nuclei and moving walls."], "members": [{"member": "n = 0 (Hf32O63)", "r²SCAN+rVV10": 158.5, "r²SCAN": 174.0, "PBEsol": 158.8, "LDA": 152.1, "HSE06": 191.7}, {"member": "n = 1 (Hf31SnO63)", "r²SCAN+rVV10": 156.4, "r²SCAN": 169.1, "PBEsol": 158.3, "LDA": 154.3, "HSE06": 187.3}, {"member": "n = 2 (Hf30Sn2O63)", "r²SCAN+rVV10": 155.4, "r²SCAN": 168.9, "PBEsol": 156.8, "LDA": 152.5, "HSE06": 185.3}], "agreement": {"margin": 2.0, "all methods": {"on_each_member's_sign": {"agree": 3, "disagree": 0}, "on_each_pair's_order": {"agree": 0, "disagree": 1, "too_close_to_tell": 2}}, "r²SCAN against r²SCAN+rVV10": {"on_each_member's_sign": {"agree": 3, "disagree": 0}, "on_each_pair's_order": {"agree": 2, "disagree": 0, "too_close_to_tell": 1}, "mean_difference": 13.9, "mean_absolute_difference_as_percent_of_the_mean_size": 8.9, "mean_absolute_difference_in_changes_between_members_as_percent_of_their_mean_size": 90.3}, "PBEsol against r²SCAN+rVV10": {"on_each_member's_sign": {"agree": 3, "disagree": 0}, "on_each_pair's_order": {"agree": 0, "disagree": 0, "too_close_to_tell": 3}, "mean_difference": 1.2, "mean_absolute_difference_as_percent_of_the_mean_size": 0.8, "mean_absolute_difference_in_changes_between_members_as_percent_of_their_mean_size": 51.6}, "LDA against r²SCAN+rVV10": {"on_each_member's_sign": {"agree": 3, "disagree": 0}, "on_each_pair's_order": {"agree": 0, "disagree": 1, "too_close_to_tell": 2}, "mean_difference": -3.8, "mean_absolute_difference_as_percent_of_the_mean_size": 2.4, "mean_absolute_difference_in_changes_between_members_as_percent_of_their_mean_size": 138.7}, "HSE06 against r²SCAN+rVV10": {"on_each_member's_sign": {"agree": 3, "disagree": 0}, "on_each_pair's_order": {"agree": 2, "disagree": 0, "too_close_to_tell": 1}, "mean_difference": 31.3, "mean_absolute_difference_as_percent_of_the_mean_size": 20.0, "mean_absolute_difference_in_changes_between_members_as_percent_of_their_mean_size": 106.5}}}, {"quantity": "the barrier on the lowest free path found, in meV per formula unit", "methods_and_checks": ["DFT, from structures that the learned potential PET-MAD proposed. Each semilocal functional has its own relaxations, and any other method is a single point on those of r²SCAN+rVV10. A barrier is its top over the starting state, so it leaves out the larger climb from any lower structure on the way. On a free path the rows of atoms needn't reverse in step, so its barrier depends on the cell's size. The main method is r²SCAN+rVV10. The other methods have only the saddle that is highest in the main one. Barriers have no measured values. The nearest checks against measurements follow, for r²SCAN+rVV10. The steepest slope of a uniform reversal's energy against its polarisation, on the route where it's least, against the coercive fields along c of (111) HfO2 films with Ce, Y or Zr: 7.7 times as large on 5 values (mark 50%). This missed our marks. Films switch by nuclei and moving walls."], "members": [{"member": "n = 0 (Hf32O63)", "r²SCAN+rVV10": 61.2, "r²SCAN": 65.3, "PBEsol": 59.3, "LDA": 58.9}, {"member": "n = 1 (Hf31SnO63)", "r²SCAN+rVV10": 58.6, "r²SCAN": 63.8, "PBEsol": 57.3, "LDA": 56.4}, {"member": "n = 2 (Hf30Sn2O63)", "r²SCAN+rVV10": 57.7, "r²SCAN": 55.3, "PBEsol": 50.3, "LDA": 49.5}]}, {"quantity": "the polarisation that reverses by the tetragonal structure, in μC/cm²", "methods_and_checks": ["DFT, from structures that the learned potential PET-MAD proposed. Each semilocal functional has its own relaxations, and any other method is a single point on those of r²SCAN+rVV10. The nearest checks against measurements follow, for r²SCAN+rVV10. The polarisation by the tetragonal route, against spontaneous ones inferred from Y-doped HfO2 films: 12% off on 3 values (mark 20%). This met our marks. That polarisation, against √3 times the remanent one of (111) HfO2 films with Ce, Y or Zr: 2.1 times as large on 5 values (mark 20%); the changes are 46% off; 2 of 2 go the right way. This missed our marks. A remanent value counts only the part of a film that is polar and switches."], "members": [{"member": "n = 0 (Hf32O63)", "r²SCAN+rVV10": 54.7, "r²SCAN": 52.7, "PBEsol": 55.1, "LDA": 57.6}, {"member": "n = 1 (Hf31SnO63)", "r²SCAN+rVV10": 49.9, "r²SCAN": 47.9, "PBEsol": 50.1, "LDA": 52.6}, {"member": "n = 2 (Hf30Sn2O63)", "r²SCAN": 46.7, "PBEsol": 49.2, "LDA": 51.9}]}, {"quantity": "the polarisation that reverses across the cation planes, in μC/cm²", "methods_and_checks": ["DFT, from structures that the learned potential PET-MAD proposed. Each semilocal functional has its own relaxations, and any other method is a single point on those of r²SCAN+rVV10. The nearest checks against measurements follow, for r²SCAN+rVV10. The polarisation by the tetragonal route, against spontaneous ones inferred from Y-doped HfO2 films: 12% off on 3 values (mark 20%). This met our marks. That polarisation, against √3 times the remanent one of (111) HfO2 films with Ce, Y or Zr: 2.1 times as large on 5 values (mark 20%); the changes are 46% off; 2 of 2 go the right way. This missed our marks. A remanent value counts only the part of a film that is polar and switches."], "members": [{"member": "n = 0 (Hf32O63)", "r²SCAN+rVV10": 67.4, "r²SCAN": 68.8, "PBEsol": 67.1, "LDA": 66.6}, {"member": "n = 1 (Hf31SnO63)", "r²SCAN+rVV10": 67.5, "r²SCAN": 68.8, "PBEsol": 67.1, "LDA": 66.7}, {"member": "n = 2 (Hf30Sn2O63)", "r²SCAN+rVV10": 68.2, "PBEsol": 67.9, "LDA": 67.3}]}]}